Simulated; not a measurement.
{"series": "Fluorite oxides with 2 Y on cation sites and 1 anion vacancy, in a cell of 32 formula units, as a (111) film at +3% strain", "what_changes": "the host", "about": "These values are gathered from the members' own records, and the series may have further members that aren't given here. A pair of members is compared in the methods that have both. The methods disagree on it if two put it in opposite orders, each by more than any stated margin, and it's otherwise too close to tell if one is within that margin. Signs are counted likewise. A percentage is null where the mean size is within the margin. Agreement between methods doesn't show that they're right.", "quantities": [{"quantity": "the monoclinic (P2₁/c) phase's energy over that of the polar phase in the film's named orientation, in meV per formula unit"}, {"quantity": "the tetragonal (P4₂/nmc) phase's energy over that of the polar phase in the film's named orientation, in meV per formula unit"}, {"quantity": "the best-oriented polar phase's energy over that of the polar phase in the film's named orientation, in meV per formula unit"}, {"quantity": "the polar phase's gap, in eV", "methods_and_checks": ["DFT, from structures that the learned potential PET-MAD proposed. Each semilocal functional has its own relaxations, and any other method is a single point on those of r²SCAN+rVV10. A film is a bulk cell, strained from its own composition's stress-free polar phase. The gap counts a defect's level. The nearest checks against measurements follow. The HSE06 gap, against a film of Hf0.5Zr0.5O2: 6% too high on 1 value (mark 10%). This met our marks."], "members": [{"member": "Hf0.5Zr0.5O2", "r²SCAN+rVV10": 3.87, "r²SCAN": 3.95, "PBEsol": 3.49, "LDA": 3.45, "HSE06": 4.99}, {"member": "HfO2", "r²SCAN+rVV10": 3.97, "r²SCAN": 4.08, "PBEsol": 3.58, "LDA": 3.52, "HSE06": 5.1}, {"member": "ZrO2", "note": "No value, as the polar phase relaxed to a structure nearer to the tetragonal phase."}], "agreement": {"margin": 0.03, "all methods": {"on_each_member's_sign": {"agree": 2, "disagree": 0}, "on_each_pair's_order": {"agree": 1, "disagree": 0}}, "r²SCAN against r²SCAN+rVV10": {"on_each_member's_sign": {"agree": 2, "disagree": 0}, "on_each_pair's_order": {"agree": 1, "disagree": 0}, "mean_difference": 0.095, "mean_absolute_difference_as_percent_of_the_mean_size": 2.4, "mean_absolute_difference_in_changes_between_members_as_percent_of_their_mean_size": 30.0}, "PBEsol against r²SCAN+rVV10": {"on_each_member's_sign": {"agree": 2, "disagree": 0}, "on_each_pair's_order": {"agree": 1, "disagree": 0}, "mean_difference": -0.385, "mean_absolute_difference_as_percent_of_the_mean_size": 9.8, "mean_absolute_difference_in_changes_between_members_as_percent_of_their_mean_size": 10.0}, "LDA against r²SCAN+rVV10": {"on_each_member's_sign": {"agree": 2, "disagree": 0}, "on_each_pair's_order": {"agree": 1, "disagree": 0}, "mean_difference": -0.435, "mean_absolute_difference_as_percent_of_the_mean_size": 11.1, "mean_absolute_difference_in_changes_between_members_as_percent_of_their_mean_size": 30.0}, "HSE06 against r²SCAN+rVV10": {"on_each_member's_sign": {"agree": 2, "disagree": 0}, "on_each_pair's_order": {"agree": 1, "disagree": 0}, "mean_difference": 1.12, "mean_absolute_difference_as_percent_of_the_mean_size": 28.7, "mean_absolute_difference_in_changes_between_members_as_percent_of_their_mean_size": 10.0}}}, {"quantity": "the barrier to uniform reversal by the tetragonal structure, in meV per formula unit"}, {"quantity": "the barrier to uniform reversal across the cation planes, in meV per formula unit"}, {"quantity": "the barrier on the lowest free path found, in meV per formula unit"}, {"quantity": "the polarisation that reverses by the tetragonal structure, in μC/cm²", "methods_and_checks": ["DFT, from structures that the learned potential PET-MAD proposed. Each semilocal functional has its own relaxations, and any other method is a single point on those of r²SCAN+rVV10. A film is a bulk cell, strained from its own composition's stress-free polar phase. The nearest checks against measurements follow, for r²SCAN+rVV10. The polarisation by the tetragonal route, against spontaneous ones inferred from Y-doped HfO2 films: 12% off on 3 values (mark 20%). This met our marks. That polarisation, against √3 times the remanent one of (111) HfO2 films with Ce, Y or Zr: 2.1 times as large on 5 values (mark 20%); the changes are 46% off; 2 of 2 go the right way. This missed our marks. A remanent value counts only the part of a film that is polar and switches."], "members": [{"member": "Hf0.5Zr0.5O2", "r²SCAN+rVV10": 37.8, "r²SCAN": 33.9, "PBEsol": 38.4, "LDA": 41.2}, {"member": "HfO2", "r²SCAN+rVV10": 38.7, "r²SCAN": 35.1, "PBEsol": 39.3, "LDA": 43.0}, {"member": "ZrO2", "note": "No value, as the polar phase relaxed to a structure nearer to the tetragonal phase."}], "agreement": {"margin": 0.3, "all methods": {"on_each_member's_sign": {"agree": 2, "disagree": 0}, "on_each_pair's_order": {"agree": 1, "disagree": 0}}, "r²SCAN against r²SCAN+rVV10": {"on_each_member's_sign": {"agree": 2, "disagree": 0}, "on_each_pair's_order": {"agree": 1, "disagree": 0}, "mean_difference": -3.75, "mean_absolute_difference_as_percent_of_the_mean_size": 9.8, "mean_absolute_difference_in_changes_between_members_as_percent_of_their_mean_size": 33.3}, "PBEsol against r²SCAN+rVV10": {"on_each_member's_sign": {"agree": 2, "disagree": 0}, "on_each_pair's_order": {"agree": 1, "disagree": 0}, "mean_difference": 0.6, "mean_absolute_difference_as_percent_of_the_mean_size": 1.6, "mean_absolute_difference_in_changes_between_members_as_percent_of_their_mean_size": 0.0}, "LDA against r²SCAN+rVV10": {"on_each_member's_sign": {"agree": 2, "disagree": 0}, "on_each_pair's_order": {"agree": 1, "disagree": 0}, "mean_difference": 3.85, "mean_absolute_difference_as_percent_of_the_mean_size": 10.1, "mean_absolute_difference_in_changes_between_members_as_percent_of_their_mean_size": 100.0}}}, {"quantity": "the polarisation that reverses across the cation planes, in μC/cm²", "methods_and_checks": ["DFT, from structures that the learned potential PET-MAD proposed. Each semilocal functional has its own relaxations, and any other method is a single point on those of r²SCAN+rVV10. A film is a bulk cell, strained from its own composition's stress-free polar phase. The nearest checks against measurements follow, for r²SCAN+rVV10. The polarisation by the tetragonal route, against spontaneous ones inferred from Y-doped HfO2 films: 12% off on 3 values (mark 20%). This met our marks. That polarisation, against √3 times the remanent one of (111) HfO2 films with Ce, Y or Zr: 2.1 times as large on 5 values (mark 20%); the changes are 46% off; 2 of 2 go the right way. This missed our marks. A remanent value counts only the part of a film that is polar and switches."], "members": [{"member": "Hf0.5Zr0.5O2", "r²SCAN+rVV10": 74.0, "r²SCAN": 76.6, "PBEsol": 74.0, "LDA": 73.2}, {"member": "HfO2", "r²SCAN+rVV10": 74.5, "r²SCAN": 76.8, "PBEsol": 74.1, "LDA": 72.8}, {"member": "ZrO2", "note": "No value, as the polar phase relaxed to a structure nearer to the tetragonal phase."}], "agreement": {"margin": 0.3, "all methods": {"on_each_member's_sign": {"agree": 2, "disagree": 0}, "on_each_pair's_order": {"agree": 0, "disagree": 1}}, "r²SCAN against r²SCAN+rVV10": {"on_each_member's_sign": {"agree": 2, "disagree": 0}, "on_each_pair's_order": {"agree": 0, "disagree": 0, "too_close_to_tell": 1}, "mean_difference": 2.45, "mean_absolute_difference_as_percent_of_the_mean_size": 3.3, "mean_absolute_difference_in_changes_between_members_as_percent_of_their_mean_size": 60.0}, "PBEsol against r²SCAN+rVV10": {"on_each_member's_sign": {"agree": 2, "disagree": 0}, "on_each_pair's_order": {"agree": 0, "disagree": 0, "too_close_to_tell": 1}, "mean_difference": -0.2, "mean_absolute_difference_as_percent_of_the_mean_size": 0.3, "mean_absolute_difference_in_changes_between_members_as_percent_of_their_mean_size": 80.0}, "LDA against r²SCAN+rVV10": {"on_each_member's_sign": {"agree": 2, "disagree": 0}, "on_each_pair's_order": {"agree": 0, "disagree": 1}, "mean_difference": -1.25, "mean_absolute_difference_as_percent_of_the_mean_size": 1.7, "mean_absolute_difference_in_changes_between_members_as_percent_of_their_mean_size": 180.0}}}]}